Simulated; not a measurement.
{"formula": "Sn2SbTe4", "space_group": "Cmmm", "property": "electric field gradients and quadrupole couplings", "method": {"name": "r²SCAN+rVV10", "program": "dft", "known_error": "In our tests on 74 crystals, 83 quadrupole couplings of various elements lay typically 10% from the measured ones, and within 25% four times in five, though small ones can be far off."}, "notes": ["The gradients are for atoms at rest. Vzz is the tensor's principal value of largest size. A coupling is the size of eQVzz/h, for the isotope's tabulated quadrupole moment Q (Stone, IAEA, INDC(NDS)-0833, 2021). A site's number counts its element's sites in the structure's order.", "Spin–orbit coupling is left out, which can move the gradients at and beside Sn, Sb and Te. In our tests it moved some heavy elements' by next to nothing, and Bi's in Bi₂Se₃ by over half."], "caution": "Some of these results are doubtful; see the notes after them.", "structure": {"cell": {"a": 8.859, "b": 12.133, "c": 4.299}, "sites": [["Sn", "4e", 0.25, 0.25, 0], ["Sb", "2c", 0.5, 0, 0.5], ["Te", "4g", 0.249, 0, 0], ["Te", "4j", 0, 0.2445, 0.5]], "relaxed_in": "r²SCAN+rVV10", "starting_structure": "a calculated one from the Alexandria database"}, "values": {"sites": {"Sn": {"Vzz_1e21_V_per_m2": -3.54, "asymmetry": 0.09}, "Sb": {"Vzz_1e21_V_per_m2": 2.78, "asymmetry": 0.96, "Vzz_axis": "along b (towards a neighbouring Te)", "isotope": "121Sb", "quadrupole_coupling_size_MHz": 36.5, "highest_NQR_line_MHz": 9.73}, "Te1": {"Vzz_1e21_V_per_m2": 15.1, "asymmetry": 0.23}, "Te2": {"Vzz_1e21_V_per_m2": -8.99, "asymmetry": 0.88}}}, "ground_state": {"method": "r²SCAN+rVV10", "program": "dft", "energy_above_hull_meV_per_atom": 34, "magnetic_order": "none"}, "notes_on_the_results": {"notes": ["By Löwdin's projections, Sb's p orbital along the axis of Vzz holds 0.89 electrons, and the two across it 0.91 each on average. These counts move charge from anions to cations, so they compare only between sites with like neighbours, and to about 0.03 electron. In our tests an imbalance of under 0.2 electron followed the gradient poorly.", "At Sn, Te1 and Te2, a coarser mesh of k-points may change the gradient by up to a quarter, or by 0.04 × 10²¹ V/m² where it is small.", "Where the asymmetry is near 1, Vzz's sign and axis say little."]}, "run_times": {"this_property": ["r²SCAN+rVV10 single point with electric field gradients, 2 runs (7 atoms): 14 s (784 k-points) and 19 s (1,920 k-points) on 16 vCPUs (AMD EPYC).", "r²SCAN+rVV10 single point (7 atoms, 384 k-points): 38 s on 4 vCPUs (AMD EPYC).", "Together these used 11 vCPU-minutes."]}}